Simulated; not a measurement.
{"formula": "Cd3PCl3", "space_group": "Pnma", "property": "relaxed structure and formation energy", "method": {"name": "r²SCAN+rVV10", "program": "dft"}, "notes": ["A learned potential took the relaxation's first steps, and DFT finished it. No distortion of lower symmetry was looked for, except any that an order of spins or orbitals brings, so the crystal may be unstable against one.", "The hull is built from a list of measured and predicted phases of these elements, in the same method. Most of those were relaxed by a learned potential and then loosely by DFT, which in a few left the potential's cell as it was.", "A label such as Cd1 counts that element's sites, in the structure's order.", "The formation energy is relative to hcp Cd, black P (measured enthalpies usually start from red P or else from white P, which lies higher) and Cl₂ molecules.", "The gap in r²SCAN+rVV10 is typically 20 to 30% too narrow, by our tests."], "structure": {"cell": {"a": 13.053, "b": 7.916, "c": 6.973}, "sites": [["Cd", "4a", 0, 0, 0], ["Cd", "4c", 0.0863, 0.25, 0.4913], ["Cd", "4c", 0.2533, 0.25, -0.002], ["P", "4c", 0.0801, 0.25, 0.1422], ["Cl", "4c", 0.4173, 0.25, 0.8046], ["Cl", "8d", 0.1704, 0.0195, 0.6975]], "relaxed_in": "r²SCAN+rVV10", "before_relaxation": {"source": "a calculated one from the Materials Cloud three-dimensional crystals database, as copied in the data set Massive Atomic Diversity", "space_group": "Pnma", "cell": {"a": 13.041, "b": 7.918, "c": 6.948}, "sites": [["Cd", "4a", 0, 0, 0], ["Cd", "4c", 0.0852, 0.25, 0.4903], ["Cd", "4c", 0.2548, 0.25, 0.0008], ["P", "4c", 0.0809, 0.25, 0.1397], ["Cl", "4c", 0.4169, 0.25, 0.8054], ["Cl", "8d", 0.1683, 0.0204, 0.6957]]}}, "values": {"formation_energy_eV_per_atom": -0.969, "energy_above_hull_meV_per_atom": 6, "cohesive_energy_eV_per_atom": 2.61, "band_gap_eV": 2.27, "gap_is_direct": false, "least_direct_gap_eV": 2.28, "density_g_per_cm3": 4.38, "volume_Å3_per_atom": 25.73, "magnetic_order": "none", "dimensions_of_bonding": 3, "is_polar": false, "nearest_neighbours_Å": {"Cd–P": 2.44, "Cd–Cl": 2.53}, "neighbours": {"Cd1": "2 P at 2.45 Å (180° apart) and 4 Cl (2 at 3.07 and 2 at 3.10 Å) [CdP₂Cl₄ octahedron, uneven bonds, angles 75 to 105°]", "Cd2": "1 P at 2.44 Å and 3 Cl (2 at 2.57 and 1 at 2.63 Å) [CdPCl₃, with angles of 91, 93, 121 and 125°]", "Cd3": "1 P at 2.47 Å and 5 Cl (1 at 2.53, 2 at 2.73 and 2 at 2.98 Å) [CdPCl₅ octahedron, uneven bonds, angles 75 to 103°]", "P": "4 Cd (1 at 2.44, 2 at 2.45 and 1 at 2.47 Å)", "Cl1": "4 Cd (1 at 2.53, 1 at 2.63 and 2 at 3.10 Å, the nearest two 115° apart)", "Cl2": "4 Cd at 2.57 to 3.07 Å"}, "shortest_distances_of_other_pairs_Å": {"Cd–Cd": 3.85}, "lowest_mixture_of_other_formulas": [{"formula": "Cd4P2Cl3", "space_group": "Pa-3", "share_of_atoms": 0.643, "formation_energy_eV_per_atom": -0.803, "structure_is_from": "the Materials Project"}, {"formula": "CdCl2", "space_group": "R-3m", "share_of_atoms": 0.321, "formation_energy_eV_per_atom": -1.429, "structure_is_from": "the Materials Project"}, {"formula": "Cd", "share_of_atoms": 0.036}], "energy_above_that_mixture_meV_per_atom": 6}, "measured": ["Measured on Cd3PCl3 (trigonal, P-3): density 4.4 g/cm³ (powder, measured density).", "Measured on Cd3PCl3 (phase not stated): optical gap 2.7 eV (UV-visible absorption).", "Measured on Cd3PCl3 (P-3m1): volume 25.71 Å³/atom (diffraction)."], "notes_on_the_results": {"notes": ["Through its 2 P and 4 Cl, Cd1 shares edges with 6 Cd, and corners with 6 Cd (Cd–P/Cl–Cd 115 to 131°). Through its 1 P and 3 Cl, Cd2 shares edges with 3 Cd, and corners with 6 Cd (Cd–P/Cl–Cd 112 to 115°). Through its 1 P and 5 Cl, Cd3 shares edges with 3 Cd, and corners with 12 Cd (Cd–P/Cl–Cd 112 to 135°).", "Another structure of this formula, a measured one (COD 1001626) in space group P-3m1, lies 3 meV per atom below the crystal, which counts as a tie, and has nearly the same volume.", "The relaxed crystal is itself among the listed phases, one built by analogy with a form of Cd₃AsCl₃.", "No moments survive from a start with parallel spins.", "The band gap is indirect, from a point near k = (0, 0.23, 0) to Γ. At their nearest, the two edges' k-points lie 0.18 Å⁻¹ apart. The least direct gap lies at Γ. Here k is in the reciprocal axes of the conventional cell."], "on_the_method": {"known_error": "On compounds with a large volume per atom in our tests, it missed measured formation enthalpies by 0.06 eV per atom and volumes by 1.7% on average. Its competing phases and elements may have used any of our builds. Put on one zero, their energies agreed within 0.13 meV per atom in nine of ten, but about one magnetic run in fifty ended in another state."}}, "run_times": {"relaxation_and_ground_state": ["The learned potential PET-MAD, first guess at the structure, which DFT may not use (28 atoms): 10 s on 4 vCPUs (AMD EPYC).", "r²SCAN+rVV10 single point, 2 runs (28 atoms): 18 s (18 k-points, spin-polarised) and 32 s (72 k-points) on 16 vCPUs (AMD EPYC).", "r²SCAN+rVV10 relaxation (28 atoms, 18 k-points, 5 steps): 18 s on 16 vCPUs (AMD EPYC).", "r²SCAN+rVV10 single point with band energies, 3 runs (28 atoms, 18 k-points): from 12 s (bands at 14 k-points) to 29 s (bands at 36 k-points) on 16 vCPUs (AMD EPYC), summing to 56 s.", "Together these used 34 vCPU-minutes."]}}